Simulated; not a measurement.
{"formula": "RhIr2Pt", "space_group": "R3m", "property": "electric field gradients and quadrupole couplings", "method": {"name": "r²SCAN", "program": "dft", "known_error": "These runs use's own PAW data, which differ from the ground state's."}, "notes": ["The gradients are for atoms at rest. Vzz is the tensor's principal value of largest size. A coupling is the size of eQVzz/h, for the isotope's tabulated quadrupole moment Q (Stone, IAEA, INDC(NDS)-0833, 2021). A site's number counts its element's sites in the structure's order.", "Spin–orbit coupling is left out, which can move the gradients at and beside Ir and Pt. In our tests it moved some heavy elements' by next to nothing, and Bi's in Bi₂Se₃ by over half.", "We haven't compared a gradient at Pt with measurement, so the known error doesn't cover it."], "caution": "Some of these results are doubtful; see the notes after them.", "values": {"sites": {"Rh": {"Vzz_1e21_V_per_m2": -0.46, "asymmetry": 0.0}, "Ir1": {"Vzz_1e21_V_per_m2": 1.99, "asymmetry": 0.0, "Vzz_axis": "along c", "isotope": "191Ir", "quadrupole_coupling_size_MHz": 39.3, "highest_NQR_line_MHz": 19.7}, "Ir2": {"Vzz_1e21_V_per_m2": 3.81, "asymmetry": 0.0, "Vzz_axis": "along c", "isotope": "191Ir", "quadrupole_coupling_size_MHz": 75.2, "highest_NQR_line_MHz": 37.6}, "Pt": {"Vzz_1e21_V_per_m2": 2.76, "asymmetry": 0.0}}}, "structure": {"cell": {"a": 2.727, "c": 26.754}, "sites": [["Rh", "3a", 0, 0, 0], ["Ir", "3a", 0, 0, 0.2522], ["Ir", "3a", 0, 0, 0.5044], ["Pt", "3a", 0, 0, 0.7519]], "relaxed_in": "r²SCAN", "starting_structure": "a calculated one from the Alexandria database"}, "ground_state": {"method": "r²SCAN", "program": "dft", "energy_above_hull_meV_per_atom": 29, "magnetic_order": "none"}, "notes_on_the_results": {"notes": ["By Löwdin's projections in the DFT code, Ir1's d orbitals hold 7.81 electrons, and dxy + dx²−y² − (dxz + dyz)/2 − dz² is +0.05, with z along the axis of Vzz; Ir2's d orbitals hold 7.87 electrons, and dxy + dx²−y² − (dxz + dyz)/2 − dz² is −0.01, with z along the axis of Vzz. These counts move charge from anions to cations, so they compare only between sites with like neighbours, and to about 0.03 electron. A positive imbalance makes Vzz more positive, but uneven p orbitals, which aren't counted, often outweigh it.", "The gradient at Pt is what is left of large parts that cancel.", "The gradient at Ir1 and Ir2 is less sure than the known error says.", "At Rh and Pt, a coarser mesh of k-points may change the gradient by up to a quarter, or by 0.04 × 10²¹ V/m² where it is small."]}, "run_times": {"this_property": ["r²SCAN single point with electric field gradients (4 atoms, 21,296 k-points): 2.9 min on 4 vCPUs (Intel Xeon).", "r²SCAN single point with electric field gradients on a coarser k-mesh as a check (4 atoms, 6,912 k-points): 45 s on 4 vCPUs (Intel Xeon).", "r²SCAN single point (4 atoms, 3,456 k-points): 28 s on 4 vCPUs (AMD EPYC).", "Together these used 16 vCPU-minutes."]}}